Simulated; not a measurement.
{"formula": "AlP", "space_group": "F-43m", "property": "a dopant's or impurity's charge states, levels and formation energy", "of": {"defect": "Br on P's site"}, "series": ["Guests on P's site in AlP (F-43m)", "Br on P's site in different crystals"], "results": {"r²SCAN": {"method": {"name": "r²SCAN supercell at one k-point, searched from several starting structures in PBEsol, corrected for its size, and set against HSE06's band edges, with the energies of the states that are stable or nearly so from a larger supercell of 128 atoms", "program": "VASP 6.6.1 for the supercells and the alignment of the band edges, and our DFT code for the host's permittivities, gap in HSE06 and competing phases, with our own scripts for the search, the relaxations and the size correction", "known_error": "As it's run here, against 16 measured levels of s and p elements on a site (12 in Si or Ge), this method was 0.09 eV off on average, or 7% of the gap (34% at worst), where guessing mid-gap is 31% off. That passed our mark. It gave no value for 2 more. The tests of the method as it's run here weren't blind: the calculation, and our rules for which values count, were refined after results on those cases had been seen, though nothing was fitted to them. Formation energies were checked only for 8 interstitial 3d metals in Si, and were 0.43 eV (16%) from measured ones on average, and mostly too low.", "formation_energies": "They are VASP's, all shifted by under 0.01 eV, which is our DFT code's difference from it on single points at a charge of +2, each with its own elements. That is because VASP's PAW files here are lighter."}, "values": {"host_band_gap_in_HSE06_eV": 2.28, "stable_charges": [2, 1, 0], "further_charges_may_be_stable": true, "transition_levels": [{"charges": "+2/+1", "above_valence_band_eV": 1.9, "below_conduction_band_eV": 0.39}, {"charges": "+1/0", "above_valence_band_eV": 2.12, "below_conduction_band_eV": 0.17}], "formation_energy_with_fermi_level_at_valence_band_top_eV": {"+2": -1.0, "+1": 0.9, "0": 3.01}, "formation_energy_with_fermi_level_in_mid_gap_eV": 1.29, "growth_for_these_energies": {"favours_the_defect": "most", "chemical_potentials_from_elements_at_0_K_eV": {"Br": -1.67, "P": -1.49}, "in_equilibrium_with": ["elemental Al", "solid AlBr₃ from the Materials Project"]}, "unpaired_electrons": {"+2": 0, "+1": 1, "0": 0}}, "bader_charges": {"method": "Bader's partition of r²SCAN's density in our DFT code, on VASP's structures and spins, in units of e. They are usually much smaller than formal charges.", "by_the_cell's_charge": {"+2": {"guest": -0.89, "atom_that_it_replaces": -2.21, "nearest_neighbours": [{"element": "Al", "count": 4, "mean_charge": 2.19, "in_the_perfect_crystal": 2.21}]}, "+1": {"guest": -0.92, "atom_that_it_replaces": -2.21, "nearest_neighbours": [{"element": "Al", "count": 4, "mean_charge": 2.16, "in_the_perfect_crystal": 2.21}]}, "0": {"guest": -0.89, "atom_that_it_replaces": -2.21, "nearest_neighbours": [{"element": "Al", "count": 3, "mean_charge": 2.19, "in_the_perfect_crystal": 2.21}]}}}, "second_code": {"method": "Our DFT code repeated the stable states in r²SCAN as single points on VASP's structures and spins, with its own PAW files and its own energies of the elements. It then searched each for a lower electronic state, with the spin free and the atoms held. The structures, the band edges, any change in a larger supercell and any hydrogen-like estimate are taken from the first calculation, so those aren't checked.", "levels_above_valence_band": {"(+2/+1)": {"VASP_eV": 1.9, "dft_eV": 1.9, "difference_as_percent_of_the_gap": 0.0}, "(+1/0)": {"VASP_eV": 2.12, "dft_eV": 2.12, "difference_as_percent_of_the_gap": 0.0}}, "formation_energy_from_the_elements_in_mid_gap": {"VASP_eV": 1.1, "dft_eV": 1.11, "difference_as_percent": 0.3}, "search_by_charge": {"+2": "It found no state more than 0.05 eV lower.", "+1": "It found no state more than 0.05 eV lower.", "0": "It found no state more than 0.05 eV lower."}}}, "HSE06": {"method": {"name": "HSE06 supercell at one k-point, with the atoms relaxed from where r²SCAN left them after a search in PBEsol, and corrected for its size, with r²SCAN's changes of energy in a larger supercell of 128 atoms", "program": "Our DFT code, after the semilocal runs in VASP 6.6.1, with our own scripts for the search, the relaxations and the size correction", "known_error": "As it's run here, against 18 measured levels of s and p elements on a site (13 in Si or Ge), this method was 0.08 eV off on average, or 9% of the gap (36% at worst), and mostly too high, where guessing mid-gap is 32% off. That passed our mark. The tests of the method as it's run here weren't blind: the calculation, and our rules for which values count, were refined after results on those cases had been seen, though nothing was fitted to them."}, "values": {"host_band_gap_eV": 2.28, "stable_charges": [2, 1, 0], "further_charges_may_be_stable": true, "transition_levels": [{"charges": "+2/+1", "above_valence_band_eV": 1.83, "below_conduction_band_eV": 0.46, "doubt": "One of its states may have a widely spread carrier, so it is less sure"}, {"charges": "+1/0", "above_valence_band_eV": 2.18, "below_conduction_band_eV": 0.11, "doubt": "One of its states may have a widely spread carrier, so it is less sure"}]}}, "DD-RSH-CAM": {"method": {"name": "DD-RSH-CAM supercell at one k-point, with the atoms relaxed from where r²SCAN left them after a search in PBEsol, and corrected for its size, with r²SCAN's changes of energy in a larger supercell of 128 atoms", "program": "Our DFT code, after the semilocal runs in VASP 6.6.1, with our own scripts for the search, the relaxations and the size correction", "known_error": "As it's run here, against 16 measured levels of s and p elements on a site (13 in Si or Ge), this method was 0.10 eV off on average, or 10% of the gap (42% at worst), and mostly too high, where guessing mid-gap is 31% off. That passed our mark. It gave no value for 2 more. The tests of the method as it's run here weren't blind: the calculation, and our rules for which values count, were refined after results on those cases had been seen, though nothing was fitted to them."}, "values": {"stable_charges": null, "transition_levels": null}}}, "agreement": "The functionals r²SCAN and HSE06 agree that this defect can turn positive (a donor level), and that it is stable at a charge of +2, +1 and 0. A level counts here however deep it is, and needn't dope the crystal. Further charges may be stable in each. The defect has no settled list of charges in DD-RSH-CAM. Of the levels that can be compared, (+2/+1) differs most: r²SCAN and HSE06 put it 83% and 80% of the way up their gaps, and differ by 3% of the gap. Levels that aren't settled in DD-RSH-CAM are left out of this comparison, and may differ more. These results aren't independent: the hybrids start from r²SCAN's structures and spins, or from each other's, and try no other charge, and r²SCAN takes HSE06's band edges.", "formation_energy_from_the_elements_in_mid_gap": {"about": "The guest comes from its element at 0 K, and any atom that it replaces returns to its own, so no compound limits their chemical potentials. The Fermi level is in the middle of HSE06's gap, and each method has its own lowest charge there. The elements have r²SCAN's structures and magnetic orders in each method, but for weak moments and moves worth under 0.05 eV, and any change that r²SCAN found in a larger supercell is added in each. Unless it's noted otherwise, the r²SCAN and rev-vdW-DF2 values are VASP's, shifted by our DFT code's difference from it on single points in r²SCAN. The HSE06 value comes from the same code and supercells as its levels, with no dispersion forces. The rev-vdW-DF2 value comes from single points in VASP on r²SCAN's structures and spins, at each charge within 0.5 eV of the lowest in r²SCAN. HSE06's and rev-vdW-DF2's formation energies haven't been checked against measurements.", "r²SCAN": {"program": "VASP, shifted towards our DFT code", "charge": 2, "energy_eV": 1.11}, "HSE06": {"program": "our DFT code", "charge": 2, "energy_eV": 1.13, "by_charge_with_fermi_level_at_valence_band_top_eV": {"+2": -1.16, "+1": 0.67, "0": 2.85}}, "rev-vdW-DF2": {"program": "VASP, shifted towards our DFT code", "charge": 2, "energy_eV": 1.13}, "agreement": {"on_the_sign": "they agree", "spread_eV": 0.02, "spread_as_percent_of_the_mean_size": 2}}, "explaining_quantities": {"about": "These are for the first supercell, and the charges that came out stable, except those whose energy is only an estimate. Each functional relaxes from the last one's structure, and stops once it's predicted to gain under 8 meV more (16 in r²SCAN, after its first step), so distances may be a few hundredths of an Å off its own minimum, or still the last one's. One k-point can split bonds that should be equal, by as much as 6% for a soft centre in a narrow gap, and so a splitting of that size doesn't show a real distortion. A guest's move off its site may be false too. Orbitals are Kohn–Sham ones at the supercell's one k-point, which misses the band edges, and count from that functional's own valence-band top with no correction for the cell's charge, so they aren't transition levels. The nearest atoms needn't all be bonded.", "host_band_edges_on_r²SCAN's_structure_with_the_mean_potentials_aligned": {"r²SCAN": {"valence_band_top_eV": 0.0, "conduction_band_bottom_eV": 1.93}, "HSE06": {"valence_band_top_eV": -0.3, "conduction_band_bottom_eV": 1.98}}, "host_static_permittivity_in_r²SCAN_principal_values": [9.5, 9.5, 9.5], "r²SCAN": {"moments_and_shares": "within VASP's atomic spheres", "nearest_atoms_of_the_replaced_atom_Å": {"Al": [2.37, 2.37, 2.37, 2.37]}, "by_charge": {"+2": {"no_atom_moved_in_this_functional": true, "nearest_atoms_Å": {"Al": [2.67, 2.7, 2.71, 2.71]}, "guest_off_its_site_Å": 0.03, "largest_move_of_a_host_atom_Å": 0.33, "the_cell's_moment_μB": 0, "highest_filled_orbital": {"eV": -0.21, "percent_on_the_guest": 1}, "lowest_empty_orbital": {"eV": 2.12, "percent_on_the_guest": 10}}, "+1": {"no_atom_moved_in_this_functional": true, "nearest_atoms_Å": {"Al": [2.69, 2.69, 2.73, 2.73]}, "guest_off_its_site_Å": 0.05, "largest_move_of_a_host_atom_Å": 0.35, "the_cell's_moment_μB": 1, "moment_on_the_guest_μB": 0.01, "highest_filled_orbital": {"eV": 2.03, "percent_on_the_guest": 9}, "lowest_empty_orbital": {"eV": 2.23, "percent_on_the_guest": 8}}, "0": {"nearest_atoms_Å": {"Al": [2.62, 2.62, 2.62, 3.53]}, "guest_off_its_site_Å": 0.03, "largest_move_of_a_host_atom_Å": 1.13, "the_cell's_moment_μB": 0, "highest_filled_orbital": {"eV": 1.71, "percent_on_the_guest": 2}, "lowest_empty_orbital": {"eV": 2.39, "percent_on_the_guest": 8}}}}, "HSE06": {"moments_and_shares": "Hirshfeld's and Voronoi's, in our DFT code", "nearest_atoms_of_the_replaced_atom_Å": {"Al": [2.37, 2.37, 2.37, 2.37]}, "by_charge": {"+2": {"no_atom_moved_in_this_functional": true, "nearest_atoms_Å": {"Al": [2.67, 2.7, 2.71, 2.71]}, "guest_off_its_site_Å": 0.03, "largest_move_of_a_host_atom_Å": 0.33, "the_cell's_moment_μB": 0, "highest_filled_orbital": {"eV": -0.26, "percent_on_the_guest": 0}, "lowest_empty_orbital": {"eV": 2.51, "percent_on_the_guest": 4}}, "+1": {"no_atom_moved_in_this_functional": true, "nearest_atoms_Å": {"Al": [2.69, 2.69, 2.73, 2.73]}, "guest_off_its_site_Å": 0.05, "largest_move_of_a_host_atom_Å": 0.35, "the_cell's_moment_μB": 1, "moment_on_the_guest_μB": 0.04, "highest_filled_orbital": {"eV": 2.21, "percent_on_the_guest": 4}, "lowest_empty_orbital": {"eV": 2.62, "percent_on_the_guest": 3}}, "0": {"nearest_atoms_Å": {"Al": [2.62, 2.62, 2.62, 3.51]}, "guest_off_its_site_Å": 0.03, "largest_move_of_a_host_atom_Å": 1.13, "the_cell's_moment_μB": 0, "highest_filled_orbital": {"eV": 1.86, "percent_on_the_guest": 1}, "lowest_empty_orbital": {"eV": 2.77, "percent_on_the_guest": 3}}}}, "DD-RSH-CAM": {"moments_and_shares": "Hirshfeld's and Voronoi's, in our DFT code", "nearest_atoms_of_the_replaced_atom_Å": {"Al": [2.37, 2.37, 2.37, 2.37]}, "by_charge": {"+2": {"is_settled": false, "no_atom_moved_in_this_functional": true, "nearest_atoms_Å": {"Al": [2.67, 2.7, 2.71, 2.71]}, "guest_off_its_site_Å": 0.03, "largest_move_of_a_host_atom_Å": 0.33, "the_cell's_moment_μB": 0, "highest_filled_orbital": {"eV": -0.27, "percent_on_the_guest": 0}, "lowest_empty_orbital": {"eV": 2.73, "percent_on_the_guest": 4}}, "+1": {"is_settled": false, "no_atom_moved_in_this_functional": true, "nearest_atoms_Å": {"Al": [2.69, 2.69, 2.73, 2.73]}, "guest_off_its_site_Å": 0.05, "largest_move_of_a_host_atom_Å": 0.35, "the_cell's_moment_μB": 1, "moment_on_the_guest_μB": 0.04, "highest_filled_orbital": {"eV": 2.18, "percent_on_the_guest": 4}, "lowest_empty_orbital": {"eV": 2.83, "percent_on_the_guest": 3}}, "0": {"is_settled": false, "nearest_atoms_Å": {"Al": [2.61, 2.62, 2.62, 3.51]}, "guest_off_its_site_Å": 0.03, "largest_move_of_a_host_atom_Å": 1.13, "the_cell's_moment_μB": 0, "highest_filled_orbital": {"eV": 1.85, "percent_on_the_guest": 1}, "lowest_empty_orbital": {"eV": 2.99, "percent_on_the_guest": 3}}}}}, "structure": {"host": {"relaxed_in": "r²SCAN", "relaxed_by": "our DFT code", "cell": {"a": 5.478}, "sites": [["Al", "4a", 0, 0, 0], ["P", "4c", 0.25, 0.25, 0.25]], "starting_structure": "a measured one from the Crystallography Open Database"}, "defect_in_r²SCAN": {"supercell_vectors_Å": [[-8.218, 0.0, 8.218], [0.0, 8.218, 8.218], [-8.218, 8.218, 0.0]], "the_16_nearest_atoms_from_the_guest_by_charge_Å": {"+2": [["Al", 1.55, -1.53, 1.55], ["Al", -1.57, -1.53, -1.57], ["Al", -1.56, 1.59, 1.55], ["Al", 1.55, 1.59, -1.57], ["P", 2.75, -2.73, -0.03], ["P", -0.04, -2.73, 2.75], ["P", -2.76, -2.73, 0.02], ["P", 0.02, -2.73, -2.76], ["P", 2.75, 0.06, 2.75], ["P", -2.76, 0.0, 2.75], ["P", 2.75, 0.0, -2.76], ["P", 2.75, 2.78, 0.03], ["P", 0.03, 2.78, 2.75], ["P", -2.77, 0.07, -2.77], ["P", -2.76, 2.78, -0.05], ["P", -0.05, 2.78, -2.76]], "+1": [["Al", 1.57, -1.52, 1.57], ["Al", -1.57, -1.52, -1.57], ["Al", 1.56, 1.62, -1.56], ["Al", -1.56, 1.62, 1.55], ["P", -2.76, -2.7, 0.02], ["P", 2.76, -2.71, -0.02], ["P", 0.02, -2.7, -2.76], ["P", -0.03, -2.71, 2.76], ["P", 2.74, 0.03, -2.75], ["P", -2.75, 0.03, 2.75], ["P", 2.76, 0.09, 2.76], ["P", -2.76, 0.09, -2.77], ["P", 2.75, 2.81, 0.03], ["P", 0.03, 2.81, 2.75], ["P", -2.76, 2.81, -0.04], ["P", -0.04, 2.81, -2.76]], "0": [["Al", 1.52, -1.51, 1.52], ["Al", 1.49, 1.53, -1.52], ["Al", -1.52, 1.53, 1.49], ["Al", -2.04, -2.02, -2.04], ["P", 2.71, -2.74, -0.04], ["P", -0.04, -2.74, 2.72], ["P", 2.71, -0.01, -2.77], ["P", -2.77, -0.01, 2.72], ["P", 2.73, 2.76, 0.0], ["P", 0.0, 2.75, 2.74], ["P", -2.78, 2.74, -0.05], ["P", -0.05, 2.74, -2.78], ["P", -2.77, 0.08, -2.77], ["P", 2.77, -0.02, 2.78], ["P", -2.81, -2.76, 0.04], ["P", 0.04, -2.76, -2.81]]}}}, "notes": {"on all the methods": ["Charges from +2 to 0 were calculated, in a supercell of 54 atoms whose images lie 11.6 Å apart. There, at one mean-value k-point, away from Γ, VASP relaxed 33 defect structures with PBEsol, and then, with r²SCAN, the best at each charge that the defect held. A relaxation stops, often at its first step in the second functional, once it is predicted to gain under 4 meV more in the first or 8 meV in the second (16 after its first step), and that gain is counted. One that runs out of steps may have up to 50 meV left. The size correction (after Kumagai and Oba) uses a static permittivity of 9.5. Of the structures in PBEsol, 20 began from random distortions, at charges of +2, +1 and 0. Where PBEsol left other forms near the best there, the lowest few were relaxed in r²SCAN too. Last, two in PBEsol began from the best structure of a nearby charge. That stage found no clearly lower state that is counted.", "Every value leaves out spin–orbit coupling, which in r²SCAN narrows the host's gap by 0.02 eV (1%).", "The host was relaxed with its symmetry kept. On a coarser k-mesh that both codes took, VASP's gap with the supercell's PAW files differs from our DFT code's in HSE06 by +0.004 eV (+0.2%), and in DD-RSH-CAM by +0.014 eV (+0.6%).", "DD-RSH-CAM's share of exact exchange comes from the electronic permittivity in r²SCAN, and wasn't made self-consistent. Fitted to the screening in the random-phase approximation on r²SCAN's bands, its inverse range is 1.23 Å⁻¹.", "The search can still miss a lower structure. In 91 settled defects of a random sample, twelve further random starting structures at each charge that they held lowered the least energy at some Fermi level by over 0.1 eV in 11, in r²SCAN's first supercell. The median of those falls was 0.4 eV (17% of the gap), and the largest 1.9 eV. Counting unstable charges too, 27 of 424 states fell by over 0.1 eV. This record's values include no such further random structures.", "To scale any error here, 0.1 eV is 4.4% of this crystal's gap in HSE06. The tests and other runs of ours that the methods' notes cite mostly used earlier builds of the programs."], "on r²SCAN": ["Aligned by the mean electrostatic potential, HSE06's valence-band top lies 0.30 eV below r²SCAN's, and its conduction-band bottom 0.05 eV above r²SCAN's, whose gap is 1.93 eV with the supercell's settings. Unless it is said below, a deep level stays put while those edges move, so its depth changes by that edge's shift.", "With r²SCAN, VASP also relaxed the states that are stable or nearly so in a larger supercell, of 128 atoms whose images lie 15.5 Å apart, and corrected them likewise. That changed their energies by −0.02 eV at +2, −0.08 eV at +1 and −0.03 eV at 0. The results include those changes, while the structures and the relaxation that follows a capture are the first cell's. Any other charge takes the change of the nearest one that was repeated. Counting from the valence-band top, the first cell alone gave (+2/+1) at 1.96 eV; (+1/0) at 2.06 eV.", "At a charge of +1 the electron has a wide orbital made of the band's own states, so that electron's energy is counted from the conduction-band bottom, and moves with it from r²SCAN to HSE06.", "At a charge of +2, it has 4 Al at 2.67 to 2.71 Å, where P had 4 Al at 2.37 Å. At a charge of +1, with one unpaired electron and 50% of the atoms' spin on four Al, it has 4 Al at 2.69 to 2.73 Å, where P had 4 Al at 2.37 Å. At a charge of 0, it has 3 Al at 2.62 Å, where P had 4 Al at 2.37 Å (of which 1 Al is now 3.53 Å away), and one Al atom has moved 1.1 Å away from the defect's site.", "The following capture's numbers are only for information, and aren't settled, since a carrier has a wide orbital, which so small a cell confines. At a charge of +1 the defect can capture a hole from the valence-band top, which frees 1.90 eV. The atoms then move, by 0.4 amu^½ Å in mass-weighted distance, and give 0.05 eV to phonons, so the emission peaks at 1.84 eV. Of that relaxation, 0.03 eV is the correction for the cell's size, mostly for the ions' polarisation beyond it. The motion and its forces are only those within the cell. They relax too little within the cell for the phonons' energy to be told from noise, but by a classical estimate the band is 0.12 eV wide at half its height at 300 K. As it came, that energy is 43 meV, for a Huang–Rhys factor of 1.3, which is only for information. The two states' parabolas cross 15.6 eV up, which is the classical barrier to capture without light. Any error in HSE06's gap passes into these energies.", "No run was made at a negative charge, since the search stops where PBEsol shows no level of the defect's own for more electrons, so such a state isn't ruled out.", "Br₂ is taken as no richer than at 1000 K and 1 bar, and all else is at 0 K. With the Fermi level less than 0.50 eV above the valence-band top its energy is below zero, so it would form until it had pushed the Fermi level back.", "The charge +1 is stable by only 0.11 eV, which is within this method's error, so it may not be stable at all.", "The chemical potentials rest on energies at 0 K in r²SCAN, by our DFT code, of the elements, the host and any competing phases, each relaxed within its symmetry and searched for lower magnetic states in small cells. Those phases were picked from lists of known and predicted crystals by earlier calculations and learned potentials' estimates, so one may have been missed. Unmeasured cells that seem to be only the host with a little of the guest weren't counted.", "The potentials depend on a compound that is made of molecules, and is counted as a solid at 0 K. If it's a gas in a real growth, the defect's cost could differ by an eV or more.", "Only the nearest neighbours are listed, so longer bonds may be left out."], "on HSE06": ["Our DFT code then relaxed the perfect cell and three of the defect's structures in HSE06, on the same lattice. The perfect cell's atoms hardly moved. The valence-band top is the perfect cell's highest level, moved by HSE06's step from its k-point to the true top, and the gap of 2.3 eV is HSE06's by our DFT code.", "A carrier is widely spread in the hybrid. Such an electron's level is less sure.", "At each structure's end our DFT code searched for a lower electronic state, with the net spin free. The atoms were held in that search, so it can miss a state that is lower only once they have moved. For the states that count it found none more than 0.03 eV lower.", "With r²SCAN, VASP also relaxed the states that are stable or nearly so in a larger supercell, of 128 atoms whose images lie 15.5 Å apart, and corrected them likewise. That changed their energies by −0.02 eV at +2, −0.08 eV at +1 and −0.03 eV at 0. HSE06 wasn't run in that cell, and its energies at those charges are given the same changes. Any other charge takes the change of the nearest one that was repeated.", "As the Fermi level rises through the gap, the defect's charge goes from +2 to +1, then 0. (+2/+1) lies 1.83 eV above the valence-band top and 0.46 eV below the conduction-band bottom. (+1/0) lies 2.18 eV above the valence-band top and 0.11 eV below the conduction-band bottom. No negative state was found to be stable in the gap.", "Counting from the valence-band top, the study from r²SCAN's energies, in the same gap, has (+2/+1) at 1.90 eV; (+1/0) at 2.12 eV.", "At a charge of +2, it has 4 Al at 2.67 to 2.71 Å, where P had 4 Al at 2.37 Å. At a charge of +1, with one unpaired electron and 33% of the atoms' spin on five Al and one Br, it has 4 Al at 2.69 to 2.73 Å, where P had 4 Al at 2.37 Å. At a charge of 0, it has 3 Al at 2.62 Å, where P had 4 Al at 2.37 Å (of which 1 Al is now 3.51 Å away), and one Al atom has moved 1.1 Å away from the defect's site.", "The defect's own relaxation in HSE06 gained 0.00 eV at +2, 0.00 eV at +1 and 0.01 eV at 0. At a charge of +1 a carrier has a wide orbital, which in so small a cell gains up to 0.12 eV too much by exchange with itself, so it may be bound that much less.", "The following capture's numbers are only for information, and aren't settled, since a carrier has a wide orbital, which so small a cell confines. At a charge of +1 the defect can capture a hole from the valence-band top, which frees 1.83 eV. The atoms then move, by 0.4 amu^½ Å in mass-weighted distance, and give 0.05 eV to phonons, so the emission peaks at 1.77 eV. Of that relaxation, 0.03 eV is the correction for the cell's size, mostly for the ions' polarisation beyond it. The motion and its forces are only those within the cell. They relax too little within the cell for the phonons' energy to be told from noise, but by a classical estimate the band is 0.12 eV wide at half its height at 300 K. As it came, that energy is 44 meV, for a Huang–Rhys factor of 1.2, which is only for information. The two states' parabolas cross 15.0 eV up, which is the classical barrier to capture without light. Any error in HSE06's gap passes into these energies.", "No run was made at a negative charge, since the search stops where PBEsol shows no level of the defect's own for more electrons, so such a state isn't ruled out.", "Only the nearest neighbours are listed, so longer bonds may be left out."], "on DD-RSH-CAM": ["Our DFT code then relaxed the perfect cell and three of the defect's structures in DD-RSH-CAM, on the same lattice. The perfect cell's atoms hardly moved. The valence-band top is the perfect cell's highest level, moved by DD-RSH-CAM's step from its k-point to the true top, and the gap of 2.5 eV is DD-RSH-CAM's by our DFT code. DD-RSH-CAM's share of exact exchange falls from 100% at short range to 14% at long range, which is the inverse of the crystal's electronic permittivity, and is half way between at 0.4 Å.", "At each structure's end our DFT code searched for a lower electronic state, with the net spin free. The atoms were held in that search, so it can miss a state that is lower only once they have moved. For the states that count it found none more than 0.03 eV lower.", "With r²SCAN, VASP also relaxed the states that are stable or nearly so in a larger supercell, of 128 atoms whose images lie 15.5 Å apart, and corrected them likewise. That changed their energies by −0.02 eV at +2, −0.08 eV at +1 and −0.03 eV at 0. DD-RSH-CAM wasn't run in that cell, and its energies at those charges are given the same changes. Any other charge takes the change of the nearest one that was repeated.", "Its levels in DD-RSH-CAM aren't settled, since at a charge of +1 a carrier has a wide orbital, which in so small a cell gains up to 0.2 eV too much by exchange with itself.", "Counting from the valence-band top, the study from r²SCAN's energies, in HSE06's gap of 2.3 eV, has (+2/+1) at 1.90 eV; (+1/0) at 2.12 eV. That puts (+2/+1) 0.39 eV and (+1/0) 0.17 eV below HSE06's conduction-band bottom.", "These further numbers aren't settled. By DD-RSH-CAM's own states, at +2, +1 and 0, (+2/+1) lies 0.57 eV below the conduction-band bottom, and (+1/0) lies 0.21 eV below the conduction-band bottom. The energy of so spread an electron depends on the cell. At its one k-point, the perfect crystal's lowest empty level lies 0.60 eV above the conduction-band bottom, and the electron gains up to 0.24 eV by exchange with itself."]}, "run_times": ["HSE06 single point, with a search for lower states, in our DFT code, 2 runs (54 atoms): 66 to 121 s each on 8 vCPUs (AMD EPYC, Intel Xeon).", "HSE06 relaxation, with a search for lower states, in our DFT code, 4 runs (54 atoms): 26 to 223 s each on 8 vCPUs (AMD EPYC, Intel Xeon).", "HSE06 band edges of the host in our DFT code (2 atoms): 4 s on 16 vCPUs (AMD EPYC).", "DD-RSH-CAM single point, with a search for lower states, in our DFT code (54 atoms): 87 s on 8 vCPUs (AMD EPYC).", "DD-RSH-CAM relaxation, with a search for lower states, in our DFT code, 4 runs (54 atoms): 34 to 242 s each on 8 vCPUs (AMD EPYC, Intel Xeon).", "DD-RSH-CAM band edges of the host in our DFT code (2 atoms): 5 s on 16 vCPUs (AMD EPYC).", "HSE06 single point of a reference in our DFT code, 2 runs (4 atoms): 9 s each on 8 vCPUs (AMD EPYC).", "r²SCAN single point, with a search for lower states, in our DFT code, 4 runs (54 atoms): 15 to 136 s each on 8 vCPUs (AMD EPYC, Intel Xeon).", "r²SCAN single point of a reference in our DFT code, 2 runs (4 atoms): 2 to 3 s each on 8 vCPUs (AMD EPYC)."]}